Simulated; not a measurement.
{"formula": "La4VOSe6", "space_group": "P6_3mc", "property": "lattice thermal conductivity", "of": {"temperature_K": 600}, "method": {"name": "the phonons' Boltzmann equation with three-phonon, four-phonon and isotope scattering but none by spins, and wave-like tunnelling between branches, on forces from r²SCAN", "program": "The DFT code, phono3py 4.13 and FourPhonon 1.3, with our own scripts for the force constants", "known_error": "In our test of r²SCAN near 300 K on 7 crystals with such strongly damped phonons, it was typically a factor of 1.4 from the measured value, and mostly too low. None of those was a metal or a magnet, or held hydrogen."}, "notes": ["The crystal is taken as perfectly ordered, and any mixing of its elements on one kind of site, as in a solid solution, would usually lower the conductivity, and greatly if their masses differ widely.", "The conductivity is a mean over directions, for the perfect lattice as it is at 0 K, whether or not that survives to this temperature.", "The force constants were fitted to the forces in 30 randomly displaced supercells, with Born charges found by perturbation theory with PBEsol+U, on the crystal as relaxed in that, with a U of 2.4 eV on V.", "The strongest bonds set the cubic forces' share, which says little of a loosely held atom.", "The carriers' medians are weighted by the heat that each mode carries, and that of the free path needn't be the product of the other two. These medians follow whichever modes still carry the heat, so more scattering can raise them.", "Branches are counted from the lowest at each wavevector.", "The phonons' mesh has 225 wavevectors, and a listed mode's share of the heat is that of all its equivalent wavevectors together. The modes nearest Γ also stand for the longer waves that the mesh misses, so their shares, and those of the lowest frequencies, depend on the mesh. The four-phonon rates are sampled at random, so the lifetime and share of a mode that is scattered mostly that way can be far off.", "Tunnelling between branches is in the conductivity, and is left out of the shares of the heat and of the medians.", "An element's sites are numbered in the order in which the structure lists them.", "The heat capacity and the diffusivity too are the vibrations' alone.", "Wavevectors q are in the reciprocal axes of the conventional cell.", "The remaining notes are on the crystal's structure and ground state.", "r²SCAN can choose the wrong magnetic order, or give one to a crystal that really has none."], "caution": "Some of these results are doubtful; see the notes after them.", "values": {"conductivity_W_per_m_K": 0.51, "conductivity_by_axis_W_per_m_K": {"a": 0.47, "b": 0.47, "c": 0.59}, "isotopically_pure_conductivity_W_per_m_K": 0.52, "conductivity_in_100_nm_grains_W_per_m_K": 0.49, "conductivity_by_axis_within_one_100_nm_grain_W_per_m_K": {"a": 0.46, "b": 0.46, "c": 0.56}, "frequency_below_which_heat_is_carried_in_100_nm_grains_cm-1": {"50%": 55, "90%": 142}, "percent_of_heat_by_the_lowest_three_branches_in_100_nm_grains": 28, "lattice_thermal_diffusivity_mm2_per_s": 0.31, "isochoric_heat_capacity_MJ_per_m3_K": 1.67, "heat_carriers": {"median_free_path_nm": 2.5, "median_speed_km_per_s": 1.4, "median_lifetime_ps": 1.9, "percent_of_heat_capacity_that_carries_half_the_heat": 1.1}, "frequency_below_which_heat_is_carried_cm-1": {"50%": 45, "90%": 138}, "percent_of_heat_by_frequency_cm-1": {"0 to 20": 10, "20 to 40": 39, "40 to 60": 9, "60 to 80": 15, "80 to 100": 7, "100 to 120": 5, "120 to 140": 4, "140 to 160": 3, "160 to 180": 2, "over 180": 4}, "percent_of_heat_by_branch": {"1": 3, "2": 18, "3": 9, "4": 5, "5": 18, "6": 3, "7 to 72": 44}, "modes_that_carry_the_most_heat": [{"branch": 5, "at": "q = (1/5, 0, 1/9)", "equivalent_wavevectors": 12, "frequency_cm-1": 39, "speed_km_per_s": 3.4, "lifetime_ps": 3.7, "percent_of_heat": 9.9}, {"branch": 2, "at": "q = (1/5, 0, 1/9)", "equivalent_wavevectors": 12, "frequency_cm-1": 22, "speed_km_per_s": 2.1, "lifetime_ps": 6.8, "percent_of_heat": 6.9}, {"branch": 2, "at": "q = (1/5, 0, 0)", "equivalent_wavevectors": 6, "frequency_cm-1": 18, "speed_km_per_s": 2.2, "lifetime_ps": 8.1, "percent_of_heat": 5.9}, {"branch": 3, "at": "q = (0, 0, 1/9)", "equivalent_wavevectors": 2, "frequency_cm-1": 23, "speed_km_per_s": 4.4, "lifetime_ps": 7.8, "percent_of_heat": 4.7}, {"branch": 5, "at": "q = (1/5, 0, 0)", "equivalent_wavevectors": 6, "frequency_cm-1": 34, "speed_km_per_s": 3.1, "lifetime_ps": 3.0, "percent_of_heat": 4.4}, {"branch": 11, "at": "q = (1/5, 0, 1/3)", "equivalent_wavevectors": 12, "frequency_cm-1": 71, "speed_km_per_s": 2.7, "lifetime_ps": 2.2, "percent_of_heat": 2.8}, {"branch": 2, "at": "q = (0, 0, 1/9)", "equivalent_wavevectors": 2, "frequency_cm-1": 12, "speed_km_per_s": 2.2, "lifetime_ps": 13, "percent_of_heat": 2.1}, {"branch": 1, "at": "q = (0, 0, 1/9)", "equivalent_wavevectors": 2, "frequency_cm-1": 12, "speed_km_per_s": 2.2, "lifetime_ps": 13, "percent_of_heat": 2.1}], "heat_capacity_weighted_anharmonic_linewidth_percent_of_frequency": 6.6, "that_linewidth_without_four_phonon_scattering_percent": 4.2, "cubic_forces_at_classical_thermal_displacements_percent_of_harmonic": 24, "four_phonon_percent_of_heat_carrying_phonons_scattering": 28, "tunnelling_percent_of_conductivity": 50}, "structure": {"cell": {"a": 9.794, "c": 7.067}, "sites": [["La", "2b", "1/3", "2/3", 0], ["La", "6c", 0.1992, 0.8008, 0.4525], ["V", "2a", 0, 0, 0.3021], ["O", "2b", "1/3", "2/3", 0.335], ["Se", "6c", 0.1207, 0.8793, 0.0565], ["Se", "6c", 0.4704, 0.5296, 0.739]], "relaxed_in": "r²SCAN", "starting_structure": "a guess, made by putting other elements into another crystal's structure, and relaxing or resizing it with learned potentials"}, "ground_state": {"method": "r²SCAN", "program": "dft", "energy_above_hull_meV_per_atom": 0, "magnetic_order": "antiferromagnetic"}, "notes_on_the_results": {"notes": ["The forces are those of the antiferromagnetic state that was calculated, at 0 K. Its spins then have less symmetry than the crystal, so the fit averages the force constants over their domains, and misses the harmonic forces by 0.6%. Heat that the spins carry is left out, and so is their scattering of phonons. That scattering would lower the lattice's part, above all where the spins are disordered. In our test at 300 K, MnF₂, MnO and MnTe, and NiO and Fe₂O₃ with a U, came out at 0.7 to 1.4 times their measured conductivities, but Cr₂O₃ at 3.4 times.", "The conductivity would be 35% higher without four-phonon scattering, and unchanged in the relaxation-time approximation.", "Our own correction for the longest sound waves, which phono3py's mesh samples poorly, gives 6% of the conductivity.", "The grains' walls are taken to scatter every phonon. The conductivity in grains includes 0.26 W/(m K) of tunnelling, which was calculated again with the walls' scattering added to the modes' widths. The values by axis within one grain include tunnelling.", "Tunnelling isn't calculated again for the mean values without four-phonon scattering and with one isotope of each element, but is held at 0.26 W/(m K).", "By the fitted force constants, the lowest optical mode at Γ is 25 cm⁻¹, moving the atoms mostly perpendicular to c, with 70% of its kinetic energy on La (66% on La1) and 30% on Se (30% on Se2); and the lowest mode of the waves that double the cell, at M, is 21 cm⁻¹, moving the atoms mostly perpendicular to c, with 66% of its kinetic energy on La (58% on La1) and 33% on Se (31% on Se2). Under 40 cm⁻¹ the fit can be off by tens of cm⁻¹, and can hide a weak instability. A mode can be low because its atoms are heavy, so these shares needn't show which atom is held most loosely.", "At 600 K its phonons are strongly damped. Heat then also shifts their frequencies, which is left out, and can change the value by a third or more.", "A separate calculation of its harmonic spectrum, by frozen waves, found no imaginary mode at its own wavevectors.", "The remaining notes are on the crystal's structure and ground state.", "Without a U, the gap in r²SCAN of a compound with moments on an open d shell can be several times too narrow."]}, "run_times": {"this_property": ["Drawing of randomly displaced supercells: 3 s on 4 vCPUs (AMD EPYC).", "r²SCAN single point, 32 runs (spin-polarised): from 1.7 min (144 atoms, 2 k-points) to 6.4 min (144 atoms, 2×2×2 k-mesh) on 16 vCPUs (AMD EPYC), summing to 1.9 h.", "r²SCAN single point, 2 runs (240 atoms, 2×2×2 k-mesh, spin-polarised): 7.7 to 7.8 min each on 32 vCPUs (AMD EPYC).", "PBEsol+U single point (48 atoms, 8 k-points, spin-polarised): 52 s on 4 vCPUs (AMD EPYC).", "PBEsol+U single point (48 atoms, 40 k-points, spin-polarised): 64 s on 16 vCPUs (AMD EPYC).", "PBEsol+U relaxation (48 atoms, 8 k-points, spin-polarised, 6 steps): 57 s on 16 vCPUs (AMD EPYC).", "PBEsol+U single point with band energies, 2 runs (48 atoms, 40 k-points, spin-polarised): 2.0 min (bands at 15 k-points) and 2.6 min (bands at 29 k-points) on 16 vCPUs (AMD EPYC).", "PBEsol+U DFPT permittivity and Born charges with their ground state (48 atoms, 18 k-points, further k-points of its own for the field's response, spin-polarised): 5.8 min on 16 vCPUs (AMD EPYC).", "phono3py and FourPhonon, phonon Boltzmann transport with three-phonon scattering and randomly sampled four-phonon processes, after a fit of force constants to given forces (24 atoms, 225 three-phonon q-points): 2.4 min on 16 vCPUs (AMD EPYC).", "Together these used 43 vCPU-hours."]}}